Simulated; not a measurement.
{"formula": "SbP5O14", "space_group": "Pnma", "property": "point defect", "of": {"defect": "F on O's site", "site": ["O", "4c", 0.4707, 0.25, 0.165]}, "method": {"name": "DD-RSH-CAM supercell at one k-point, with the atoms held where r²SCAN left them after a search in PBEsol, and corrected for its size", "program": "VASP 6.6.1, with our DFT code for the band gap and the permittivities, and pydefect 0.10.1 for the correction", "known_error": "Seventeen donors' levels were 0.19 eV from measured ones on average, but the six deeper than 0.1 eV were 0.4 off and the worst 1.7."}, "notes": ["A charge more negative than −1 would be unusual for this defect, and isn't counted. Its last electrons may be trapped on the host's atoms beside it.", "Only the nearest neighbours are listed, so longer bonds may be left out.", "In our tests on nine oxides of Zn, Cd or main-group metals, DD-RSH-CAM's gap was always wider than the measured one, by 0.7 eV on average. So this gap may be too wide, and levels may lie nearer one edge or both than is given.", "The remaining notes are on the crystal's structure and ground state.", "The gap in r²SCAN is typically 20 to 30% too narrow, by our tests.", "With spin–orbit coupling a gap in r²SCAN is usually too narrow, so it needn't be nearer the real one than the gap without."], "caution": "Some of these results are doubtful; see the notes after them.", "values": {"host_band_gap_eV": 8.29, "stable_charges": [1, -1], "further_charges_may_be_stable": true, "transition_levels": [{"charges": "+1/-1", "above_valence_band_eV": 5.06, "below_conduction_band_eV": 3.24}]}, "structure": {"cell": {"a": 8.739, "b": 12.884, "c": 9.117}, "sites": [["Sb", "4c", 0.0207, 0.25, 0.083], ["P", "4c", 0.435, 0.25, 0.0056], ["P", "8d", 0.0029, 0.582, 0.2999], ["P", "8d", 0.248, 0.5652, 0.7721], ["O", "4c", 0.2768, 0.25, 0.9492], ["O", "4c", 0.4707, 0.25, 0.165], ["O", "8d", 0.0059, 0.6305, 0.156], ["O", "8d", 0.0296, 0.1536, 0.5641], ["O", "8d", 0.1248, 0.5026, 0.6755], ["O", "8d", 0.1511, 0.1161, 0.1617], ["O", "8d", 0.1559, 0.526, 0.3491], ["O", "8d", 0.1737, 0.6259, 0.8893]], "relaxed_in": "r²SCAN", "starting_structure": "a guess, made by putting other elements into another crystal's structure, and relaxing or resizing it with learned potentials"}, "ground_state": {"method": "r²SCAN", "program": "our DFT code", "energy_above_hull_meV_per_atom": 0, "magnetic_order": "none"}, "notes_on_the_results": {"notes": ["Charges from +1 to −3 were calculated, in a supercell of 80 atoms whose images lie 8.7 Å apart. There, at one mean-value k-point, away from Γ, VASP relaxed 20 defect structures with PBEsol, and then, with r²SCAN, the best at each charge that the defect held. A relaxation stops, often at its first step in the second functional, once it is predicted to gain under 4 meV more in the first or 8 meV in the second, and that gain is counted. One that runs out of steps may have up to 50 meV left. The size correction (after Kumagai and Oba) uses a static permittivity of 11 to 21 by axis. Of three sites it is on the one that is lowest at a charge of +1, by 0.35 and 1.72 eV in PBEsol. Its other charges were started only there, and on another site its levels may differ. Of the eight sites that O has, only three were calculated.", "VASP then ran DD-RSH-CAM on five of the defect's structures and on the perfect cell, with the atoms held. Those are the states that were stable in r²SCAN or might become so, and the hybrid hasn't tested any other charge. The valence-band top is the perfect cell's highest level, moved by r²SCAN's step from its k-point to the true top, and the gap of 8.3 eV is DD-RSH-CAM's by our DFT code. These values leave out spin–orbit coupling, which narrows the ground state's gap by 0.14 eV. DD-RSH-CAM's share of exact exchange falls from 100% at short range to 35% at long range, which is the inverse of the crystal's electronic permittivity, and is half way between at 0.4 Å.", "The study in r²SCAN has these doubts. At a charge of −3, but for the move of the conduction-band bottom to HSE06's, electrons are bound hardly more deeply than in the perfect crystal, if at all, and may lie on the host. So that charge isn't counted. Whether a charge more negative than −1 is stable isn't known, since that turns on an energy that this method can't give. The hybrid ran only on its structures, so a level beside a charge of −3 isn't settled here either.", "As the Fermi level rises through the gap, the defect's charge seems to go from +1 to −1, then −2, then −3. (+1/−1) lies 5.06 eV above the valence-band top and 3.24 eV below the conduction-band bottom. It takes more than one electron at once (negative U), and there the charge 0 lies 0.69 eV higher. (−1/−2) isn't settled, and came out 6.45 eV above the valence-band top and 1.85 eV below the conduction-band bottom. (−2/−3) isn't settled, and came out 6.76 eV above the valence-band top and 1.53 eV below the conduction-band bottom.", "Counting from the valence-band top, the study from r²SCAN's energies, in HSE06's gap of 6.3 eV, has (+1/−1) at 3.79 eV; (−1/−3) at 5.18 eV. That puts (+1/−1) 2.54 eV and (−1/−3) 1.14 eV below HSE06's conduction-band bottom. Not all of that study's levels are settled.", "At a charge of +1, it has 1 P at 1.53 Å, where O had 1 P at 1.49 Å, and lies 0.3 Å off the site. At a charge of −1, it has 1 Sb at 1.95 Å, where O had 1 P at 1.49 Å (of which 1 P is now 3.29 Å away), and lies 0.4 Å off the site, and one P atom has moved 1.5 Å away from the defect's site. At a charge of −2, with one unpaired electron and 84% of the atoms' spin on one Sb, it has 1 Sb at 1.92 Å, where O had 1 P at 1.49 Å (of which 1 P is now 3.24 Å away), and lies 0.5 Å off the site, and one P atom has moved 1.4 Å away from the defect's site. At a charge of −3, it has 1 Sb at 1.93 Å, where O had 1 P at 1.49 Å (of which 1 P is now 3.64 Å away), and lies 0.4 Å off the site, and one P atom has moved 1.9 Å away from the defect's site.", "At a charge of −3, DD-RSH-CAM leaves a force of 2.1 eV/Å, net of any in the perfect cell, on an atom, so that state might gain up to some tenths of an eV by relaxing.", "The remaining notes are on the crystal's structure and ground state.", "The ground state's band edges weren't searched for again with spin–orbit coupling, so its gap with that may be too wide."]}, "run_times": {"this_property": ["Our DFT code, r²SCAN DFPT permittivity and Born charges with their ground state (80 atoms, 12 k-points, further k-points of its own for the field's response): 84 s on 16 vCPUs (Intel Xeon).", "Our DFT code, RPA@r²SCAN dielectric matrix at one q-point with its ground state (80 atoms, 1 k-point, 4,282 empty bands, 100 eV screening cutoff): 6.4 min on 16 vCPUs (Intel Xeon).", "Our DFT code, DD-RSH-CAM single point (80 atoms, 4 k-points): 3.5 min on 32 vCPUs (Intel Xeon).", "Our DFT code, DD-RSH-CAM's screened stand-in single point with band energies (80 atoms, 4 k-points, bands at 2 k-points): 6.1 min on 32 vCPUs (Intel Xeon).", "Our DFT code, r²SCAN single point (80 atoms, 12 k-points): 10 s on 16 vCPUs (AMD EPYC).", "Our DFT code, HSE06 single point with band energies (80 atoms, 4 k-points, bands at 2 k-points): 5.6 min on 32 vCPUs (Intel Xeon).", "Our DFT code, r²SCAN single point with band energies (80 atoms, 24 k-points, bands at 4 k-points): 55 s on 16 vCPUs (Intel Xeon).", "Our DFT code, r²SCAN DFPT Γ-point phonons, permittivity and Born charges with their ground state (80 atoms, 12 k-points, further k-points of its own for the field's response): 4.3 min on 16 vCPUs (AMD EPYC).", "pydefect, finite-size charge corrections, 25 runs: 2 to 4 s each on 4 vCPUs (AMD EPYC), summing to 73 s.", "Its runs, timed or not, include those on the perfect crystal, and the semilocal search for the defect's structures."]}}